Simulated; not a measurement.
{"step": "Ti(N(CH3)2)2Cl2* → Ti(N(CH3)2)Cl2* + N(CH3)2*", "covered_by": "C2H5*, 7 in the cell, or 5.0 a nm²", "face": "Al₃Ti(110)", "about": "Part of a network of reactions for the thermal atomic layer deposition of Al3Ti on itself. The slab was cut from the crystal at rev-vdW-DF2's lattice (a = 3.833, c = 8.610 Å), and is 8.1 Å thick, with its lowest 57% of atoms held and Al outermost. In rev-vdW-DF2 it had the lowest surface energy of 23 endings of 9 low-index faces that aren't polar, each in its smallest cell, at chemical potentials midway between those of the film's equilibria with its two neighbouring solids. In rev-vdW-DF2's tests of this slab with Cl, CO and an adatom, a finer k-mesh than the energies' moved an energy of adsorption by up to 0.03 eV (1.9%), a wider cell (where the site was the same) by 0.007 eV (0.5%), and more held layers by 0.07 eV (4.5%), where the percentages are of those energies' mean size.", "method": "Plane-wave PAW DFT in our DFT code. rev-vdW-DF2 made the structures and vibrations, from starts that learned potentials proposed, and r²SCAN+rVV10, optB88-vdW and RPBE are single points on those structures. optB88-vdW is close kin to rev-vdW-DF2, so their agreement shows little. RPBE has no dispersion, so it binds large fragments too weakly, to the slab and to each other. A star marks what is adsorbed. Energies are electronic, with no zero-point energy unless they say so. PET-MAD ran with D3 dispersion. The slab is Al66Ti18, with its lowest 48 atoms held, in a cell of 1.40 nm² by 32.5 Å, with a dipole correction. Its k-mesh is 2×2 shifted for structures and 3×3 shifted for energies, which are extrapolated from a Gaussian smearing of 0.2 eV. Each energy had a search for lower electronic states. rev-vdW-DF2's also tested for a magnet, and the other methods have spin only where it found one. In a bond or a structure the slab's atoms are marked (s) and the layer's (l), and z is from the slab's highest atom under the layer alone. Atoms count as bonded within 1.22 times the sum of their covalent radii plus 0.1 Å, and hollows of different stacking aren't told apart. Wavenumbers are with the slab held still, so by the reduced mass the stretch of a bond to one of its atoms is too low, by up to about half where that atom is much the lighter. The layer is held still too, so the stretch of a heavy atom's bond to one of its light atoms can be several times too low. The layer's copies are spectators, and whatever the equation names is added to them. Every structure has that same count, which stay whole on the slab but are arranged anew, and its energy is taken against the layer alone, as its own search arranged it, which needn't be the lowest way. What is added can squeeze the spectators into the rest of a small cell, which can cost more than on a wide face at this coverage. Only a metal atom that is added, bare or in a complex, may bond to spectators, and not if one of its ligands is their like. Any other bond to one counts as another species, and so as another step. Whether such a layer would form, or last at a process's temperature, isn't tested here. Each reactant and product is at its lowest found, in a cell of its own with the whole layer. But Ti(N(CH3)2)2Cl2* was sought by landing the free molecule, so a lower form may lie behind a barrier. A path may pass through such a form, and the values still count from the given one.", "the_layer_alone_in_rev-vdW-DF2": {"copies_by_their_bonds": {"C to 1 Al": 7}}, "search": "The learned potential PET-MAD began 18 scans and 40 guesses with the bonds half made, tried tops in 96 further arrangements of the spectators, and refined the lowest. DFT tried 2 of its lowest paths, and a lower one may exist. Moves between sites, of the spectators too, are taken to be faster than the step.", "known_errors": ["Against 15 barriers of small molecules on Ru, Rh, Ir and NiAl, derived from measurements (three are those of functionals that match molecular beams, one of them RPBE), the mean absolute error was 0.41 eV (46% of the mean size) in rev-vdW-DF2, 0.50 (55%) in r²SCAN+rVV10, 0.35 (39%) in optB88-vdW and 0.16 (18%) in RPBE. On average rev-vdW-DF2 put the 7 from the gas 0.56 eV (77%) too low, the 5 splittings on the surface 0.29 eV (31%) too low and the 3 recombinations 0.28 eV (22%) too high. In rev-vdW-DF2, 29 differences between them of over 0.2 eV (0.87 on average) were 58% off, and 86% had the right sign. So rev-vdW-DF2 missed our pass mark (0.2 eV and 25%, with differences under 50% off and 85% right in sign). RPBE met it. Trends between faces are barely tested. No measured case had a halogen, a precursor or a large ligand, or was on Mo or a silicide.", "In all 26 whole reactions that were checked against tabulated enthalpies (of metal halides, carbonyls and RuO₄), all four methods put the way from the gaseous precursor to the film too far uphill, by a mean 1.6 to 1.9 eV a molecule (47% to 57% of the mean size). Their spread doesn't show this error, and how it's shared among the steps is unknown.", "That check is of clean faces. Among spectators only two values were checked, water's binding among O on Ru and CO's barrier to burning among O on Rh (with 0.44 of a layer, against the measured 0.5), and the mean absolute error was 0.18 eV (20% of the mean size) in rev-vdW-DF2, 0.33 (37%) in r²SCAN+rVV10, 0.18 (21%) in optB88-vdW and 0.27 (30%) in RPBE. These are too few for a pass.", "A lower arrangement may exist. A fragment that is no step's reactant has seldom had such a start.", "Of 161 random states and tops on covered faces, a search twice as long from another seed found one lower by over 0.1 eV for 29 (18%), by 1.12 eV at most, and only a higher one for 25. It found one for 1 of the 2 that had none.", "In 14 random cases with no spin in the narrower cells, VASP's r²SCAN+rVV10 gave the saddles' heights over their two ends within 0.008 eV of this program's on average (1.0% of their mean size), and 0.04 eV at worst."], "outcome": "The top is a saddle that was converged on DFT's forces, with a negative curvature along its mode. DFT relaxations from its two sides gave the structures before and after it. Those could stop at 0.05 eV/Å, so either may be a shelf and no true minimum.", "top_above_the_reactants_eV": {"covered": {"rev-vdW-DF2": 2.39, "r²SCAN+rVV10": 2.19, "optB88-vdW": 2.44, "RPBE": 4.02, "range": "1.83 eV, 66% of their mean size (0.25 eV without RPBE)"}, "clean": {"rev-vdW-DF2": 0.66, "r²SCAN+rVV10": 0.7, "optB88-vdW": 0.66, "RPBE": 0.53}}, "top_above_the_free_molecule_eV": {"covered": {"rev-vdW-DF2": 1.88, "r²SCAN+rVV10": 1.64, "optB88-vdW": 1.7, "RPBE": 4.29, "range": "2.65 eV, 111% of their mean size (0.24 eV without RPBE)", "signs": "agree"}, "clean": {"rev-vdW-DF2": -1.52, "r²SCAN+rVV10": -1.6, "optB88-vdW": -1.58, "RPBE": 0.36}}, "rise_of_the_top_from_the_clean_face_eV": {"rev-vdW-DF2": 3.39, "r²SCAN+rVV10": 3.24, "optB88-vdW": 3.27, "RPBE": 3.92, "range": "0.68 eV, 20% of their mean size (0.15 eV without RPBE)", "signs": "agree"}, "rates": {"about": "By transition-state theory, at kT/h over the highest in free energy of the top and the two sides, with no tunnelling, diffusion or count of equivalent paths. Where two fragments meet, a constant is per site, and is to be multiplied by both coverages. The adsorbate's atoms vibrate harmonically on a rigid slab, with imaginary modes and those under 50 cm⁻¹ raised to that, which understates the entropy of what is loosely bound. They leave out the layer's own vibrations and the entropy of its arrangements. The products apart have no energy here, so no rise to them is counted.", "°C": [200, 300, 400], "forward": {"rev-vdW-DF2_zero_point_change_to_the_top_eV": 0.02, "rev-vdW-DF2_prefactor_over_the_top_at_300_°C_per_s": "2.7e+10", "log10_rate_constant_per_s": {"rev-vdW-DF2": [-15.3, -10.8, -7.7], "r²SCAN+rVV10": [-13.1, -9.0, -6.2], "optB88-vdW": [-15.7, -11.2, -8.0], "RPBE": [-32.6, -25.1, -19.9], "range": [19.5, 16.1, 13.7], "range_without_RPBE": [2.6, 2.2, 1.8]}}, "from_the_gas": {"about": "Of an ideal gas that is trapped at every collision, and then either leaves or takes this step, on 15 sites a nm². It assumes a free way to where the path begins, which may be a ready hole in the layer, so the real chance may be orders of magnitude lower.", "collisions_per_site_and_s_at_10_Pa": [5600.0, 5100.0, 4700.0], "log10_chance_per_collision_if_the_way_in_is_free": {"rev-vdW-DF2": [-28.4, -24.7, -22.1], "r²SCAN+rVV10": [-25.9, -22.6, -20.3], "optB88-vdW": [-26.5, -23.1, -20.7], "RPBE": [-54.0, -45.9, -40.1], "range": [28.1, 23.3, 19.8], "range_without_RPBE": [2.5, 2.1, 1.8]}}}, "in_rev-vdW-DF2": {"apart": {"Ti(N(CH3)2)2Cl2*": "it lies clear of the slab"}, "along_the_path": {"before": {"eV_against_the_top_on_the_structures_mesh": -1.84, "parting_Ti1–N6_Å": 1.88, "bonded": "it lies clear of the slab"}, "top": {"eV_against_the_top_on_the_structures_mesh": 0.0, "parting_Ti1–N6_Å": 3.13, "bonded": "N to 1 Al; Ti to a spectator's C; Ti to a spectator's H"}, "after": {"eV_against_the_top_on_the_structures_mesh": -0.23, "parting_Ti1–N6_Å": 4.57, "bonded": "N to 1 Al; Ti to a spectator's C; Ti to a spectator's H"}}, "at_the_top": {"bonds_to_the_slab_Å": {"N6–Al(s)": [2.0]}, "own_bonds_Å": {"C2–N6": 1.47, "N6–C7": 1.46, "Ti1–N15": 1.86, "C11–N15": 1.46, "N15–C16": 1.46, "Ti1–Cl20": 2.23, "Ti1–Cl21": 2.25}, "bader_charge_e": "not given, as its basins were doubtful", "work_function_eV": {"the_layer_alone": 4.43, "with_it": 4.17}, "moment_of_the_cell_μB": 0.41, "wavenumbers_cm-1": "1 29 46 78 85 94 100 117 126 129 147 179 188 208 215 222 240 249 284 323 332 353 391 402 423 477 587 909 935 1030 1033 1043 1071 1097 1115 1118 1123 1195 1236 1377 1386 1401 1410 1411 1415 1424 1430 1433 1434 1450 1453 2797 2825 2895 2900 2924 2928 2941 2952 3006 3014 3026 3033", "to_the_nearest_spectators_Å": ["Ti1–C(l) 2.44", "Ti1–H(l) 2.05", "H10–H(l) 1.85", "H8–H(l) 2.12", "H4–H(l) 2.16"], "structure_Å": "Ti1 0.00 0.00 4.42; C2 -0.40 -2.99 2.21; H3 -0.34 -3.22 3.29; H4 0.61 -3.05 1.79; H5 -0.99 -3.81 1.74; N6 -1.01 -1.68 1.98; C7 -2.39 -1.76 2.46; H8 -3.03 -2.38 1.79; H9 -2.43 -2.23 3.46; H10 -2.83 -0.76 2.55; C11 2.48 -1.21 5.31; H12 2.85 -0.31 4.79; H13 3.01 -2.09 4.90; H14 2.74 -1.11 6.38; N15 1.04 -1.36 5.14; C16 0.53 -2.57 5.78; H17 -0.56 -2.65 5.66; H18 0.76 -2.55 6.87; H19 1.01 -3.47 5.35; Cl20 -2.07 -0.15 5.24; Cl21 0.74 1.85 5.47; Al(s) -0.90 -1.20 0.04; C(l) 1.18 0.44 2.33; H(l) 0.12 0.07 2.37; H(l) -4.47 -0.63 1.70; H(l) -3.11 -4.43 2.32; H(l) 2.36 -3.76 2.85"}}, "notes": ["Ti(N(CH3)2)2Cl2* is bound differently on the clean face (Ti to 4 Al and 1 Ti; N to 1 Al (×2); Cl to 1 Al (×2)), so the two faces' values are of unlike states.", "The two faces' tops are bound in unlike ways, so their difference includes a change of path.", "In RPBE the reactant lies above the free molecule at this structure, so barriers and rates from that state mean little there."], "doubts": ["Some of these results are doubtful; see the notes after them."], "notes_on_the_results": {"doubts": ["On a rigid slab the saddle has no imaginary mode, so its lowest one is left out of the rates.", "The top had the program's warning on its electronic state: unconfirmed state."]}, "run_times": ["a search for a fragment's layers with the learned potential PET-MAD (182 atoms): 11,547 s on 16 vCPUs (AMD EPYC).", "anneals by molecular dynamics, and relaxations with a learned potential, and not DFT (133 atoms): 86 s on one shared H100.", "relaxations with a learned potential, and not DFT (133 atoms): 2 s on one shared H100.", "rev-vdW-DF2 relaxation of a slab in our DFT code, 5 runs (133 atoms): 88 to 1,157 s each on 16 vCPUs (AMD EPYC, Intel Xeon).", "rev-vdW-DF2 single point on a slab in our DFT code, with a search for lower electronic states, 3 runs (133 atoms): 31 to 333 s each on 16 vCPUs (AMD EPYC).", "a search for a fragment's poses with the learned potential PET-MAD (105 atoms): 1,803 s on 16 vCPUs (Intel Xeon).", "a search for a step's saddles with the learned potential PET-MAD, 2 runs (105 to 154 atoms): 1,832 to 3,464 s each on 16 vCPUs (Intel Xeon).", "a search for a fragment's poses among spectators with the learned potential PET-MAD (154 atoms): 906 s on 16 vCPUs (AMD EPYC).", "rev-vdW-DF2 search for a saddle and its ends in our DFT code, with the learned potential PET-MAD choosing the steps (154 atoms): 1,688 s on 16 vCPUs (AMD EPYC).", "r²SCAN+rVV10 single point on a slab in our DFT code, with a search for lower electronic states (133 atoms): 263 s on 16 vCPUs (Intel Xeon).", "optB88-vdW single point on a slab in our DFT code, with a search for lower electronic states (133 atoms): 102 s on 16 vCPUs (Intel Xeon).", "RPBE single point on a slab in our DFT code, with a search for lower electronic states (133 atoms): 62 s on 16 vCPUs (Intel Xeon).", "rev-vdW-DF2 single point on a slab in our DFT code, with a search for lower electronic states (154 atoms): 221 s on 32 vCPUs (AMD EPYC).", "r²SCAN+rVV10 single point on a slab in our DFT code, with a search for lower electronic states (154 atoms): 1,569 s on 32 vCPUs (AMD EPYC).", "optB88-vdW single point on a slab in our DFT code, with a search for lower electronic states (154 atoms): 161 s on 32 vCPUs (AMD EPYC).", "RPBE single point on a slab in our DFT code, with a search for lower electronic states (154 atoms): 147 s on 32 vCPUs (AMD EPYC).", "rev-vdW-DF2 force constants of an adsorbate by finite differences in our DFT code, 4 runs (154 atoms): 1,675 to 2,765 s each on 16 vCPUs (Intel Xeon)."]}